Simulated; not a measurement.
{"layers_of": "N(CH3)3", "formula": "C3H9N", "series": "Only the coverage changes.", "face": "RuAl(110)", "about": "Part of a network of reactions for the thermal atomic layer deposition of RuAl on itself. The slab was cut from the crystal at rev-vdW-DF2's lattice (a = 2.993 Å), and is 6.3 Å thick, with its lowest 50% of atoms held and Al and Ru outermost. In rev-vdW-DF2 its surface energy is 42% above that of the lowest face that was tried, (100), at chemical potentials midway between those of the film's equilibria with its two neighbouring solids. In rev-vdW-DF2's tests of this slab with Cl, CO and an adatom, a finer k-mesh than the energies' moved an energy of adsorption by up to 0.007 eV (0.4%), a wider cell (where the site was the same) by 0.01 eV (0.6%), and more held layers by 0.05 eV (2.7%), where the percentages are of those energies' mean size. The clean slab has no moment in rev-vdW-DF2, but r²SCAN+rVV10 has a magnetic state that is 1 meV an atom lower, which isn't used.", "method": "Plane-wave PAW DFT in our DFT code. rev-vdW-DF2 made the structures and vibrations, from starts that learned potentials proposed, and r²SCAN+rVV10, optB88-vdW and RPBE are single points on those structures. optB88-vdW is close kin to rev-vdW-DF2, so their agreement shows little. RPBE has no dispersion, so it binds large fragments too weakly, to the slab and to each other. A star marks what is adsorbed. Energies are electronic, with no zero-point energy unless they say so. PET-MAD ran with D3 dispersion. The slab is Al32Ru32, with its lowest 32 atoms held, in a cell of 1.01 nm² by 25 Å, with a dipole correction. Its k-mesh is 2×2 shifted for structures and 3×3 for energies, which are extrapolated from a Gaussian smearing of 0.2 eV. Each energy had a search for lower electronic states. rev-vdW-DF2's also tested for a magnet, and the other methods have spin only where it found one. Each layer is the lowest that was found with every copy whole and touching the slab, and with no atom of the slab over about 1.8 Å from its site. It has to repeat with the cell, so an order that doesn't fit is missed. Copies may not come within bonding distance, of about 1.25 single bonds, except by metal, Si or B atoms, or as bare P. Nothing here tests a layer against breaking up, or against a compound of the film.", "known_errors": ["Against 9 binding energies of H, O and small molecules on Ru, Rh and Ir, derived from measurements, the mean absolute error was 0.33 eV (29% of the mean size) in rev-vdW-DF2, 0.49 (43%) in r²SCAN+rVV10, 0.33 (29%) in optB88-vdW and 0.29 (25%) in RPBE. In rev-vdW-DF2, all of them were too strong. RPBE's error is mostly that of NH₃ and two alkanes, which it binds too weakly or not at all. In rev-vdW-DF2, 7 differences between them of over 0.2 eV (0.61 on average) were 25% off, and 100% had the right sign. So rev-vdW-DF2 missed our pass mark (0.2 eV and 25%, with differences under 50% off and 85% right in sign). Trends between faces are barely tested. No measured case had a halogen, a precursor or a large ligand, or was on Mo or a compound.", "Against the 7 densest layers seen in vacuum on Ru and Rh, the mean absolute error was 0.10 of a layer (17% of the mean size) in rev-vdW-DF2, 0.14 (23%) in r²SCAN+rVV10, 0.10 (17%) in optB88-vdW and 0.08 (14%) in RPBE. Ours end where one more molecule binds by under 30 kT, partly at assumed temperatures, and Cl's and Br's were 56% and 31% too dense in rev-vdW-DF2, though slow sticking may limit the measured ones. Against 2 measured falls of binding with coverage on Ru, the mean absolute error was 0.18 eV (41% of the mean size) in rev-vdW-DF2, 0.15 (34%) in r²SCAN+rVV10, 0.18 (40%) in optB88-vdW and 0.07 (16%) in RPBE. So rev-vdW-DF2 met our pass mark (20% in the layers, and 0.2 eV and 50% in the falls). No measured case was of a large ligand, or on Mo or a compound.", "For 42 random fragments and faces, a search twice as long from another seed differed by 0.010 eV a copy on average over 216 counts (4% of their mean change with coverage), and 0.24 at worst, where no atom of the slab had moved by over 0.8 Å. Where one had, it was 0.037 eV a copy on average over 69 counts (11% of their mean change with coverage), and 0.23 at worst.", "In 54 random cases with no spin in the narrower cells, VASP's r²SCAN+rVV10 gave the changes in a copy's mean energy with coverage within 0.011 eV of this program's on average (2.4% of their mean size), and 0.05 eV at worst."], "search": "At each count the learned potential PET-MAD began 64 to 96 relaxations, of ordered and random arrangements and of changes to the lowest. Another learned potential also ranked the lowest, with short anneals. DFT relaxed up to 4 of each count, and a lower one may exist.", "reaction": "N(CH3)3(g) → N(CH3)3*", "how_to_read": "A further copy's energy is the mean for those added since the row before. Structures have z from the clean slab's highest atom, and leave out H. Distances between copies leave out H.", "clean_face_in_rev-vdW-DF2": {"sides_Å": [[10.37, 0.0], [-3.46, 9.77]], "repeats_of_its_smallest_cell": 8, "work_function_eV": 4.91, "highest_atoms_Å": "Al 6.91 6.11 -2.12; Al 1.73 6.11 -2.12; Al 5.18 3.67 -2.12; Al 8.64 1.22 -2.12; Al 0.00 3.67 -2.12; Al 3.46 1.22 -2.12; Al 3.46 8.55 -2.12; Al -1.73 8.55 -2.12; Ru 4.32 6.11 -2.13; Ru -0.86 6.11 -2.13; Ru 2.59 3.67 -2.13; Ru 6.05 1.22 -2.13; Ru 7.78 3.67 -2.13; Ru 0.86 1.22 -2.13; Ru 0.86 8.55 -2.13; Ru 6.05 8.55 -2.13; Al 5.18 7.33 0.00; Al 0.00 7.33 0.00; Al 3.46 4.89 0.00; Al 6.91 2.44 0.00; Al -1.72 4.88 0.00; Al 1.73 2.44 0.00; Al 5.18 0.00 0.00; Al 0.00 0.00 0.00; Ru 6.05 4.89 -0.03; Ru 0.87 4.89 -0.03; Ru 4.32 2.44 -0.03; Ru 7.78 0.00 -0.03; Ru -0.86 2.44 -0.03; Ru 2.59 0.00 -0.03; Ru 2.59 7.33 -0.03; Ru -2.59 7.33 -0.03"}, "layers": [{"copies": 1, "per_nm²": 1.0, "each_further_copy_eV": {"rev-vdW-DF2": -1.11, "r²SCAN+rVV10": -1.25, "optB88-vdW": -1.16, "RPBE": -0.13, "range": "1.12 eV, 123% of their mean size (0.14 eV without RPBE)", "signs": "agree"}, "in_rev-vdW-DF2": {"copies_by_their_bonds": {"N to 1 Ru": 1}, "bonds_to_the_slab_Å": {"N–Ru": "2.36"}, "mean_bader_charge_e": 0.04, "work_function_eV": 3.94, "largest_move_of_a_slab_atom_Å": 0.2, "structure_Å": "C 6.62 6.46 3.04; N 7.76 7.26 2.53; C 9.00 6.66 3.08; C 7.65 8.62 3.10"}}, {"copies": 2, "per_nm²": 2.0, "each_further_copy_eV": {"rev-vdW-DF2": -0.98, "r²SCAN+rVV10": -1.13, "optB88-vdW": -1.07, "RPBE": 0.07, "range": "1.20 eV, 148% of their mean size (0.15 eV without RPBE)", "signs": "differ, but only by RPBE's"}, "mean_of_all_copies_eV": {"rev-vdW-DF2": -1.05, "r²SCAN+rVV10": -1.19, "optB88-vdW": -1.12, "RPBE": -0.03}, "in_rev-vdW-DF2": {"copies_by_their_bonds": {"N to 1 Ru": 2}, "bonds_to_the_slab_Å": {"N–Ru": "2.38"}, "to_the_nearest_other_copy_Å": "3.88", "mean_bader_charge_e": 0.01, "work_function_eV": 3.31, "largest_move_of_a_slab_atom_Å": 0.22, "structure_Å": "C 9.03 3.65 3.14; N 9.44 2.35 2.57; C 8.49 1.33 3.05; C 10.78 2.02 3.13; C 1.58 6.21 3.05; N 2.53 7.24 2.57; C 3.87 6.91 3.13; C 2.12 8.54 3.14"}}, {"copies": 3, "per_nm²": 3.0, "each_further_copy_eV": {"rev-vdW-DF2": -0.17, "r²SCAN+rVV10": -0.34, "optB88-vdW": -0.29, "RPBE": 1.33, "range": "1.67 eV, 314% of their mean size (0.17 eV without RPBE)", "signs": "differ, but only by RPBE's"}, "mean_of_all_copies_eV": {"rev-vdW-DF2": -0.76, "r²SCAN+rVV10": -0.91, "optB88-vdW": -0.84, "RPBE": 0.42}, "in_rev-vdW-DF2": {"copies_by_their_bonds": {"N to 1 Ru": 2, "no bond to the slab": 1}, "bonds_to_the_slab_Å": {"N–Ru": "2.41 to 2.44"}, "to_the_nearest_other_copy_Å": "3.06 to 3.75", "mean_bader_charge_e": -0.01, "work_function_eV": 2.89, "largest_move_of_a_slab_atom_Å": 0.21, "structure_Å": "C -1.07 8.96 3.26; N -0.97 10.26 2.58; C -2.08 11.12 3.03; C 0.27 10.94 3.01; C 5.45 8.51 3.06; N 4.20 9.15 2.65; C 4.01 10.31 3.52; C 3.10 8.19 2.90; C 5.05 5.09 3.21; N 6.35 4.80 2.57; C 6.75 3.47 3.02; C 7.39 5.74 3.05"}}, {"copies": 4, "per_nm²": 3.9, "each_further_copy_eV": {"rev-vdW-DF2": 0.28, "r²SCAN+rVV10": -0.08, "optB88-vdW": 0.26, "RPBE": 2.17, "range": "2.25 eV, 323% of their mean size (0.36 eV without RPBE)", "signs": "differ"}, "mean_of_all_copies_eV": {"rev-vdW-DF2": -0.5, "r²SCAN+rVV10": -0.7, "optB88-vdW": -0.57, "RPBE": 0.86}, "in_rev-vdW-DF2": {"copies_by_their_bonds": {"no bond to the slab": 3, "N to 1 Ru": 1}, "bonds_to_the_slab_Å": {"N–Ru": "2.46"}, "to_the_nearest_other_copy_Å": "3.17 to 3.34", "mean_bader_charge_e": -0.04, "work_function_eV": 2.5, "largest_move_of_a_slab_atom_Å": 0.2, "structure_Å": "C 3.71 8.93 2.67; N 2.85 7.75 2.55; C 1.59 8.03 3.22; C 3.49 6.63 3.25; C 0.43 4.28 2.53; N -0.39 3.07 2.58; C -1.61 3.36 3.34; C 0.34 2.04 3.31; C -3.59 8.31 3.23; N -2.35 7.89 2.58; C -1.83 6.77 3.35; C -1.42 9.01 2.63; C 5.53 4.16 2.61; N 4.80 2.90 2.58; C 3.58 3.02 3.38; C 5.62 1.88 3.23"}}], "denser_layers": "With 5 copies PET-MAD's relaxations left no such layer: a copy rose out of contact with the slab (32 starts). DFT didn't try that count. So the last row is where the search ended, and a real layer may saturate before or after it.", "lower_structures": ["In rev-vdW-DF2, with 3 in the cell, a start in which a copy rose out of contact with the slab ended 0.13 eV a cell lower, so that layer is at best metastable.", "In rev-vdW-DF2, with 4 in the cell, a start in which a copy rose out of contact with the slab ended 1.27 eV a cell lower, so that layer is at best metastable."], "whether_the_methods_agree_on_further_copies": {"margin_eV": 0.05, "on_each_member's_sign": {"agree": 1, "disagree": 3}, "on_each_pair's_order": {"agree": 6, "disagree": 0}}, "run_times": ["a search for a fragment's layers with the learned potential PET-MAD (142 atoms): 1,926 s on 16 vCPUs (AMD EPYC).", "anneals by molecular dynamics, and relaxations with a learned potential, and not DFT, 4 runs (77 to 116 atoms): 117 to 134 s each on one shared H100.", "relaxations with a learned potential, and not DFT, 4 runs (77 to 116 atoms): 1 to 2 s each on one shared H100.", "rev-vdW-DF2 relaxation of a slab in our DFT code, 17 runs (64 to 116 atoms): 22 to 401 s each on 16 vCPUs (AMD EPYC, Intel Xeon).", "rev-vdW-DF2 single point on a slab in our DFT code, with a search for lower electronic states, 6 runs (64 to 116 atoms): 15 to 983 s each on 16 vCPUs (AMD EPYC, Intel Xeon).", "r²SCAN+rVV10 single point on a slab in our DFT code, with a search for lower electronic states, 5 runs (64 to 116 atoms): 114 to 202 s each on 16 vCPUs (AMD EPYC, Intel Xeon).", "optB88-vdW single point on a slab in our DFT code, with a search for lower electronic states, 5 runs (64 to 116 atoms): 29 to 97 s each on 16 vCPUs (AMD EPYC, Intel Xeon).", "RPBE single point on a slab in our DFT code, with a search for lower electronic states, 5 runs (64 to 116 atoms): 23 to 49 s each on 16 vCPUs (AMD EPYC, Intel Xeon)."]}